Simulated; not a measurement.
{"formula": "HgMnF6", "space_group": "R-3", "property": "relaxed structure and formation energy", "method": {"name": "r²SCAN+U (U = 1.7 eV on Mn)", "program": "dft", "known_error": "On oxides and halides with a U in our tests, it missed measured formation enthalpies by 0.03 eV per atom and volumes by 1% on average. Its competing phases and elements may have used any of our builds. Put on one zero, their energies agreed within 0.13 meV per atom in nine of ten, but about one magnetic run in fifty ended in another state."}, "notes": ["A learned potential took the relaxation's first steps, and DFT finished it. No distortion of lower symmetry was looked for, except any that an order of spins or orbitals brings, so the crystal may be unstable against one.", "The values with spin–orbit coupling rest on a further run, with no atom moved and the spins started along c. All the others leave it out.", "The hull is built from a list of measured and predicted phases of these elements, in the same method. Most of those were relaxed by a learned potential and then loosely by DFT, which in a few left the potential's cell as it was.", "The energies of the metals with a U, and of O₂, F₂ and Cl₂, each have a shift that is fitted to measured formation enthalpies.", "In our tests on fluorides of Cr and Co, the method favoured the metal's higher valence by about 0.2 eV per metal atom, which bears on the energy above the hull.", "The formation energy is relative to solid Hg, Mn's fitted energy and F₂'s fitted energy.", "Our list of phases has no other structure of this formula, so none was compared.", "In our tests on five chlorides and bromides, the gap in r²SCAN with a U was up to 1.5 eV too narrow. We have tested no fluoride, whose gap may be several eV too narrow.", "r²SCAN+U can choose the wrong magnetic order, or give one to a crystal that really has none."], "values": {"formation_energy_eV_per_atom": -2.207, "energy_above_hull_meV_per_atom": 0, "band_gap_eV": 2.92, "gap_is_direct": false, "least_direct_gap_eV": 2.94, "density_g_per_cm3": 5.78, "volume_Å3_per_atom": 13.28, "magnetic_order": "ferromagnetic", "kind_of_order_is_decided_in_this_method": true, "net_moment_μB_per_formula_unit": 3.0, "formation_energy_with_spin_orbit_eV_per_atom": -2.198, "band_gap_with_spin_orbit_eV": 2.84, "dimensions_of_bonding": 3, "is_polar": false, "nearest_neighbours_Å": {"Mn–F": 1.81, "Hg–F": 2.3}, "neighbours": {"Hg": "6 F at 2.30 Å [HgF₆ octahedron]", "Mn": "6 F at 1.81 Å [MnF₆ octahedron]", "F": "1 Mn at 1.81 Å and 1 Hg at 2.30 Å (Mn–F–Hg 133°)"}, "shortest_distances_of_other_pairs_Å": {"Hg–Mn": 3.77}, "lowest_mixture_of_other_formulas": [{"formula": "MnF4", "space_group": "I4_1/a", "share_of_atoms": 0.625, "formation_energy_eV_per_atom": -2.434, "structure_is_from": "the Materials Project"}, {"formula": "HgF2", "space_group": "Fm-3m", "share_of_atoms": 0.375, "formation_energy_eV_per_atom": -1.628, "structure_is_from": "the Materials Project"}], "energy_above_that_mixture_meV_per_atom": -75}, "structure": {"cell": {"a": 5.084, "c": 14.238}, "sites": [["Hg", "3a", 0, 0, 0], ["Mn", "3b", 0, 0, 0.5], ["F", "18f", -0.0193, 0.2806, 0.5738]], "relaxed_in": "r²SCAN+U (U = 1.7 eV on Mn)", "before_relaxation": {"source": "a calculated one, made by putting other elements into a structure from the Materials Project or the Crystallography Open Database and relaxing it with the learned potential PET-OMat", "space_group": "R-3", "cell": {"a": 5.28, "c": 14.529}, "sites": [["Hg", "3a", 0, 0, 0], ["Mn", "3b", 0, 0, 0.5], ["F", "18f", 0.0012, 0.2861, 0.5736]]}}, "notes_on_the_results": {"notes": ["Through its 6 F, Hg shares corners with 6 Mn. Through its 6 F, Mn shares corners with 6 Hg.", "The relaxed crystal is itself among the listed phases, one built by analogy with a form of HgCrF₆.", "Occupations of the d shells' natural orbitals, out of 1 for each spin, with U = 1.7 eV on Mn: Mn, majority 0.99 × 3, 0.40 × 2 and minority 0.29 × 2, 0.13 × 3.", "The band gap is indirect, from Γ to the zone-boundary point k = (0, 0.5, 1). Both edges of the gap belong to the majority spin. The least direct gap within one spin lies at the zone-boundary point k = (0, 0.5, 1). Here k is in the reciprocal axes of the conventional cell."]}, "run_times": {"relaxation_and_ground_state": ["r²SCAN+U single point, 6 runs (spin-polarised): from 6 s (8 atoms, 4×4×4 k-mesh, light settings) to 32 s (8 atoms, 432 k-points) on 4 vCPUs (Intel Xeon), summing to 1.7 min.", "r²SCAN+U single point, 2 runs (spin-polarised): 6 s (8 atoms, 8×8×8 k-mesh) and 22 s (16 atoms, 256 k-points) on 16 vCPUs (Intel Xeon).", "r²SCAN+U relaxation (8 atoms, 98 k-points, spin-polarised, 8 steps): 15 s on 4 vCPUs (Intel Xeon).", "r²SCAN+U single point (8 atoms, 4×4×4 k-mesh, light settings): 12 s on 4 vCPUs (Intel Xeon).", "r²SCAN+U single point with band energies, 2 runs (8 atoms, 8×8×8 k-mesh, spin-polarised): 6 s (bands at 10 k-points) and 9 s (bands at 90 k-points) on 16 vCPUs (Intel Xeon).", "r²SCAN+U single point with band energies (8 atoms, 4×4×4 k-mesh, bands at 9 k-points, spin-polarised): 8 s on 4 vCPUs (Intel Xeon Platinum 8488C).", "r²SCAN+U+SOC single point with band energies (8 atoms, 4×4×4 k-mesh, bands at 9 k-points): 49 s on 4 vCPUs (Intel Xeon).", "Together these used 24 vCPU-minutes."]}}